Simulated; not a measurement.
{"formula": "BiInSe2", "space_group": "C2/m", "property": "lattice thermal conductivity", "of": {"temperature_K": 300}, "method": {"name": "harmonic phonons by finite displacements in r²SCAN+rVV10", "program": "Our DFT code for the forces and phonopy 4.13 for the interpolation, with our own scripts for the force constants and sums", "known_error": "In our tests of r²SCAN, 11 of 136 crystals with a measured structure had an imaginary mode, and in 7 crystals whose lowest mode was at 20i to 73i cm⁻¹, VASP's lay within 9 cm⁻¹ of it."}, "notes": ["The electrons are smeared by 0.15 eV, which weakens any anomaly that comes from the Fermi surface.", "In a metal an imaginary mode can depend on the functional: in our test on a compound without moments, one of about 70i cm⁻¹ in r²SCAN was a real 75 in PBEsol.", "The k-points can move a metal's low modes far: in our tests a denser mesh raised one by half in one metal, and made a large imaginary one real in another.", "The vibrations are calculated without spin–orbit coupling, which can shift them with such heavy atoms."], "values": {"conductivity_W_per_m_K": null}, "structure": {"cell": {"a": 17.454, "b": 4.116, "c": 6.714, "beta": 90.51}, "sites": [["Bi", "4i", 0.247, 0, 0.6695], ["In", "2a", 0, 0, 0], ["In", "2d", 0, 0.5, 0.5], ["Se", "4i", 0.0865, 0, 0.6612], ["Se", "4i", 0.4141, 0, 0.8302]], "relaxed_in": "r²SCAN+rVV10", "starting_structure": "a calculated one from the Alexandria database"}, "ground_state": {"method": "r²SCAN+rVV10", "program": "our DFT code", "energy_above_hull_meV_per_atom": 42, "magnetic_order": "none"}, "notes_on_the_results": {"notes": ["No conductivity was calculated, since the Boltzmann equation needs every phonon to be real.", "There are imaginary modes at 4 of the 6 wavevectors that were calculated. The lowest calculated mode is 17i cm⁻¹ at Γ. It has 56% of its kinetic energy on Bi, 28% on Se and 16% on In, and moves the atoms mostly along c. Bi moves furthest. So the crystal, as calculated, would probably distort at 0 K, unless zero-point motion prevents it. Heat can make such a structure stable, which harmonic phonons can't show.", "The remaining notes are on the crystal's structure and ground state.", "Spin–orbit coupling takes the ground state's density of states at the Fermi level from 0.02 to 0.04 per eV per atom."]}, "run_times": {"this_property": ["Our DFT code, r²SCAN+rVV10 single point, 121 runs: from 16 s (8 atoms, 384 k-points) to 2.6 min (16 atoms, 432 k-points) on 16 vCPUs, summing to 2.5 h.", "phonopy, phonon spectrum and thermal properties from given force constants (8 atoms): 2 s on 4 vCPUs (AMD EPYC).", "phonopy, phonon density of states from given force constants (8 atoms): 1 s on 4 vCPUs (AMD EPYC).", "Together these used 41 vCPU-hours."]}}